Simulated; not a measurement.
{"formula": "Cs2Li2CoO4", "space_group": "P-1", "property": "refractive index and optical absorption", "method": {"name": "r²SCAN+U by independent particles, moved to HSE06's gap, without excitons, local fields, phonons or spin–orbit coupling", "program": "dft", "known_error": "We have no test on magnets, and in our tests on 54 other crystals with direct gaps over 1.2 eV, it missed the refractive index measured below the gap by 3% on average."}, "notes": ["In a magnet one shift for all transitions is crude, and those within an ion's own shell, which colour many such crystals, are missing.", "The onsets share the error of HSE06's gap. In our tests on 44 magnetic insulators of 3d metals, HSE06 missed the measured gap, mostly an edge of absorption, by 0.7 eV on average, and was usually too wide.", "Coordinates of k are in the reciprocal axes of the conventional cell.", "The remaining notes are on the crystal's structure and ground state.", "In our tests on oxides, the gap in r²SCAN with a U missed measured ones by 0.5 eV on average, and was about as often too wide as too narrow.", "r²SCAN+U can choose the wrong magnetic order, or give one to a crystal that really has none."], "values": {"refractive_index_at_long_wavelengths": 1.87, "electronic_permittivity": 3.5, "refractive_index_at_589_nm": 1.95, "refractive_index_at_589_nm_by_polarisation": {"at 29° from b": 1.89, "at 28° from a": 1.95, "at 28° from c": 1.99}, "birefringence_at_long_wavelengths": 0.076, "birefringence_at_589_nm": 0.095, "abbe_number": 14, "onset_of_direct_absorption_at_1_per_μm_eV": 3.29, "onset_above_band_gap_eV": 0.04, "onset_of_direct_absorption_at_10_per_μm_eV": 3.57, "direct_absorption_at_589_nm_per_μm": 0, "efficiency_of_an_ideal_solar_cell_0.5_μm_thick_by_direct_absorption_percent": 2.2}, "structure": {"cell": {"a": 5.716, "b": 5.846, "c": 9.289, "alpha": 84.14, "beta": 74.86, "gamma": 87.01}, "sites": [["Cs", "2i", 0.0117, 0.149, 0.2865], ["Cs", "2i", 0.2815, 0.7232, 0.0216], ["Li", "2i", 0.1985, 0.5878, 0.4216], ["Li", "2i", 0.4211, 0.1856, 0.4458], ["Co", "2i", 0.3631, 0.318, 0.7088], ["O", "2i", 0.1372, 0.3572, 0.5997], ["O", "2i", 0.2401, 0.202, 0.8947], ["O", "2i", 0.3978, 0.8629, 0.4026], ["O", "2i", 0.476, 0.4266, 0.2874]], "relaxed_in": "r²SCAN+U (U = 2.3 eV on Co)", "starting_structure": "a calculated one from the Open Quantum Materials Database"}, "ground_state": {"method": "r²SCAN+U", "program": "dft", "energy_above_hull_meV_per_atom": 3, "magnetic_order": "antiferromagnetic", "kind_of_order_is_decided_in_this_method": false}, "notes_on_the_results": {"notes": ["Every transition is moved up by 1.30 eV, which makes the least direct gap 3.26 eV, as in HSE06. That is also its band gap, to within 0.02 eV.", "The transition across r²SCAN+U's least direct gap, at the zone-boundary point k = (0, 0, 0.5), is weak: its Kane energy 2|p|²/m is 0.01 eV, as a mean over polarisations. No transition at that point up to 3.0 eV higher has a mean Kane energy of 1 eV.", "Some polarisation reaches 1 per μm at 3.26 eV, and at 3.38 eV all of them do, a spread of 0.12 eV. The first polarisation lies at 30° from c and the last at 33° from c, 61° apart.", "Up to 10 eV, the mean ε₂, smoothed by 0.1 eV, has peaks of 2.7 at 3.8 eV, 2.6 at 4.3 eV, 1.9 at 6.0 eV and 3.2 at 7.0 eV."]}, "run_times": {"this_property": ["HSE06 single point with band energies (18 atoms, 24 k-points, bands at 5 k-points, spin-polarised): 43 s on 16 vCPUs (Intel Xeon).", "r²SCAN+U single point with independent-particle optics (18 atoms, 150 k-points, 136 bands, k·p interpolation between the k-points, spin-polarised): 3.4 min on 16 vCPUs (Intel Xeon).", "r²SCAN+U single point with independent-particle optics (18 atoms, 150 k-points, 1 k-point for the optics, 38 empty bands, spin-polarised): 1.7 min on 16 vCPUs (Intel Xeon).", "Together these used 93 vCPU-minutes."]}}